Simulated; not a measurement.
{"formula": "PbTe", "space_group": "Fm-3m", "property": "the electronic and static permittivities, Born charges and optical vibrations at Γ", "method": {"name": "the dielectric response, starting from the crystal as relaxed in PBE+D3", "program": "our DFT code", "run_in": "PBE+D3", "as_run": ["Our DFT code calculated the response to a field and the vibrations at Γ by perturbation theory in PBE+D3, for the relaxed crystal."], "by_quantity": ["birefringence: PBE+D3, of the electrons alone, at long wavelengths; in size", "refractive index: PBE+D3, of the electrons alone, at long wavelengths"], "in_general": "Perturbation theory gives the electronic permittivity and, except in most magnets, the Born charges. Where it can't take the ground state's functional, another stands in. Harmonic vibrations give the ions' part. Against measurements, r²SCAN's electronic permittivity was typically 5% off (HSE06's 2%), at worst 31% high or 66% low, and the top frequency 3%. Across 120 crystals, r²SCAN's static permittivity was typically 4% off below 20, and 21% above. Our DFT code gives the electrons' response and force constants. A repeat uses VASP. Our own scripts take slopes where runs give only forces or Berry phases, impose symmetry and sum rules, find the modes, and apply Gonze and Lee's formulas."}, "notes": ["Our DFT code calculated the response to a field and the vibrations at Γ by perturbation theory in PBE+D3, for the relaxed crystal."], "caution": "Some of these results are doubtful; see the notes after them.", "structure": {"cell": {"a": 6.47}, "sites": [["Pb", "4a", 0, 0, 0], ["Te", "4b", 0.5, 0.5, 0.5]], "relaxed_in": "PBE+D3", "starting_structure": "a measured one from the Crystallography Open Database"}, "values": {"electronic_permittivity": 28.34, "static_permittivity": 171.3, "refractive_index": 5.324, "birefringence": 0, "lowest_optical_vibration_at_Γ_in_cm⁻¹": 47, "highest_vibration_at_Γ_without_the_longitudinal_shift_in_cm⁻¹": 47, "highest_vibration_at_Γ_with_the_longitudinal_shift_in_cm⁻¹": 115}, "notes_on_the_results": {"notes": ["Electronic permittivity ε∞, with the ions held: 28.34. Well below the gap and above the vibrations, the mean gives a refractive index of 5.324. In PBE+D3, whose gaps are usually too narrow, the least direct gap is only 0.74 eV, and spin–orbit coupling is left out, so the index and the figures that follow from it may be far off.", "Born charges in e, as means over directions: Pb +5.82, Te −5.82.", "Static permittivity, with the ions free and the cell held: 171. The ions' part comes from the vibration at 47 cm⁻¹, whose kinetic energy is 62% Te and 38% Pb.", "Optical vibrations at Γ, without the longitudinal shift, in cm⁻¹: 47* (×3). Those marked * are infrared-active. With the field that a long polar wave brings, the highest frequency in any direction is 115 cm⁻¹."], "on_the_method": {"caveats": ["In PBE+D3, whose gaps are usually too narrow, the least direct gap is only 0.74 eV, and spin–orbit coupling is left out, so the index and the figures that follow from it may be far off."]}}, "run_times": {"this_calculation": ["Our DFT code, PBE+D3 DFPT Γ-point phonons, permittivity and Born charges with their ground state (2 atoms, 8×8×8 k-mesh, 10×10×10 k-mesh for the field's response in a reduced basis): 22 s on 4 vCPUs (Intel Xeon).", "Our DFT code, PBE+D3 DFPT Γ-point phonons with their ground state (2 atoms, 13×13×13 k-mesh): 14 s on 4 vCPUs (Intel Xeon).", "Together these used 2.4 vCPU-minutes."]}}